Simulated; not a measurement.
{"about": "The threshold displacement energy is the least kinetic energy that one atom of a crystal has to be given for a defect to be left behind. It decides which ions and electrons damage the crystal in plasma etching, ion implantation and electron microscopy, and it depends strongly on the direction of the kick.", "case": "O, bonded to 2 Ga and 2 Zn, in InGaZnO4 (layered, Ga/Zn-ordered structure), kicked in one direction (about 3° off the line of one of its bonds, towards that neighbour, 3° from pointing at a bonded neighbour)", "series": ["Displacing O, bonded to 2 Ga and 2 Zn, in InGaZnO4 (layered, Ga/Zn-ordered structure), as the kick's direction (indexed in axes of about 5.8, 3.3 and 8.6 Å) changes", "Displacing an atom Q, bonded to 2 X and 2 Z, in crystals AXZQ4 of the layered, Ga/Zn-ordered structure, with the kick's direction fixed (about 3° off the line of one of its bonds, towards that neighbour, 3° from pointing at a bonded neighbour), as the crystal changes"], "method": "Born–Oppenheimer molecular dynamics in r²SCAN, in VASP (plane waves to 400 eV, the PAW files In_d_GW, Ga_d_GW, Zn_GW, O_GW_new, the Γ point alone, no spin, and Gaussian smearing of 0.1 eV), in a cell of 182 atoms at the lattice constants of r²SCAN. One atom of the relaxed crystal is given the kick, and our own velocity Verlet integrator moves the atoms on VASP's forces. Friction on the half of the atoms that lie farthest from the kick stands in for the rest of the crystal. A trajectory ends once every atom is back on a site of its own element, though not necessarily its first one, or once the damage has stopped changing. What is left is then relaxed, and counts as damage if an atom is still out of place and the cell lies over 0.5 eV above the perfect one. The kick is raised in strides of 20%, or more while no atom gets far, and the first stride that leaves damage is halved. Where an atom first went over 1.8 bonds and came back, at under two thirds of the threshold, the kicks 9.5% on either side are tried too. This ordered crystal stands in for the films in chips, which are mostly amorphous.", "limits": "The nuclei are classical and start at rest, with no thermal or zero-point motion, which would blur the threshold. The electrons stay in their lowest state without spin, so excited states and doping play no part. The cell as a whole is neutral, though a vacancy and an interstitial in it can take opposite charges. Damage counts as lasting if it's still there at the end, however small the barrier to its healing, so much of it may not survive at room temperature. A stronger kick doesn't always leave more damage, and a narrow window of damage can be missed between the kicks that were tried, or below them.", "tests_of_the_method": "The cell's size, the friction and the rules for ending a trajectory were tested without DFT, on 180 thresholds in eight classical models of Si, diamond, SiC, GaN, CdTe, quartz and MgO, against longer runs in cells of about 4,000 atoms with no friction, and with the damage relaxed in both. Of the thresholds for any damage, 60% were the same and 86% within 20%, but 8% differed by over a factor of 1.5, and those for a vacancy and an interstitial did about as well. In the same models a search in steps of 9.5% found a lower window of damage in a tenth of the cases, a median 30% lower. The PAW files' errors at short range are from two free atoms' energy in r²SCAN, in VASP at 400 eV, less that with all electrons, in PySCF. Of 24 relaxed vacancy–interstitial pairs that were drawn at random (in Al2O3, AlN, GaAs, Ge, MgO, Si3N4, SiC, SiGe, SiO2), and run for 0.5 ps at about 250 K, 24 lasted. ", "lab_check": "In oxides this method missed its check against measurements. It sets r²SCAN's least threshold for a vacancy and an interstitial, over 10 to 16 directions, against one study's least threshold for each atom, as measured by irradiation with electrons: Al in Al2O3, 16.4 against 18 eV (−9%, Radiation Effects 74, 181 (1983)); O in Al2O3, 21.6 against 76 eV (−72%, Radiation Effects 74, 181 (1983)); O in MgO, 19.7 against 49 eV (−60%, J. Chem. Phys. 90, 807 (1989)). Other measurements for O in Al2O3 run from 40 to 90 eV. The median error is 60%, against a pass mark of 25%. Of the 3 pairs whose measured values differ by a factor of 1.5 or more, 3 are in the right order, against a mark of 80%, and the error in their log ratios is 81% of those ratios' size, against a mark of 50%. That is 3 of the 6 atoms that were planned, and the rest were left out for their cost and their little use in chips. Our damage may be among any element and has to last only a picosecond or less, whereas a measurement is put down to one element, and sees only defects that last far longer. The cause of the miss isn't known. These lowest pairs were each run for 0.5 ps at about 280 K and at 890 K. That of O in Al2O3 healed in one of its two runs, but the next lowest, at 23.7 eV, lasted, as did the other two.", "crystal_in_r²SCAN": {"name": "InGaZnO4 (layered, Ga/Zn-ordered structure)", "axes_in_which_directions_are_indexed_Å": {"a": [5.763, 0.0, 0.001], "b": [0.0, 3.3, 0.0], "c": [0.002, 0.0, 8.599]}, "volume_per_atom_Å³": 11.68, "masses_Da": {"In": 114.82, "Ga": 69.72, "Zn": 65.38, "O": 16.0}, "shortest_distance_between_the_supercell's_images_Å": 13.2, "the_struck_atom's_bonds_Å": {"Ga": [1.88, 2.16], "Zn": [1.97, 1.98]}, "the_struck_atom's_Bader_charge": -1.29, "mean_Bader_charges": {"In": 1.94, "Ga": 1.92, "Zn": 1.32, "O": -1.29}}, "direction": {"name": "about 3° off the line of one of its bonds, towards that neighbour, 3° from pointing at a bonded neighbour", "unit_vector": [0.989, 0.048, 0.143], "atoms_near_its_line": [{"element": "Ga", "ahead_Å": 1.88, "aside_Å": 0.1}, {"element": "O", "ahead_Å": 2.67, "aside_Å": 1.81}, {"element": "O", "ahead_Å": 2.83, "aside_Å": 1.54}, {"element": "Zn", "ahead_Å": 4.83, "aside_Å": 1.46}]}, "threshold_displacement_energy_in_r²SCAN": {"for_any_lasting_damage": {"eV": 34.2, "between_eV": [32.6, 35.7]}, "for_a_vacancy_and_an_interstitial": {"eV": 34.2, "between_eV": [32.6, 35.7]}, "about": "Each is the middle of the two kicks that it lies between. The second needs an empty site: one that is left over when as many sites as possible are each given an atom of their own, within 0.8 of their shortest bond, or 0.65 for an atom of another element that has a nearer site. The second is usually sought up to three times the first, or 153 eV. The first also counts switched bonds and swapped atoms, if they cost over 0.5 eV. Either counts damage among any of the crystal's elements, and not only the struck one."}, "kicks_tried_in_r²SCAN": [{"kick_eV": 11.9, "outcome": "no damage: the crystal healed", "farthest_move_of_the_struck_atom_Å": 1.91, "most_kinetic_energy_of_another_atom_eV": 5.3, "fs": 301, "steps": 105, "drift_in_energy_as_percent_of_the_kick": -4.4}, {"kick_eV": 14.3, "outcome": "no damage: the crystal healed", "farthest_move_of_the_struck_atom_Å": 2.12, "most_kinetic_energy_of_another_atom_eV": 6.5, "fs": 296, "steps": 108, "drift_in_energy_as_percent_of_the_kick": -4.1}, {"kick_eV": 17.2, "outcome": "no damage: the crystal healed", "farthest_move_of_the_struck_atom_Å": 2.33, "most_kinetic_energy_of_another_atom_eV": 8.0, "fs": 282, "steps": 107, "drift_in_energy_as_percent_of_the_kick": -3.5}, {"kick_eV": 20.6, "outcome": "no damage: the crystal healed", "farthest_move_of_the_struck_atom_Å": 2.52, "most_kinetic_energy_of_another_atom_eV": 9.8, "fs": 285, "steps": 111, "drift_in_energy_as_percent_of_the_kick": -3.1}, {"kick_eV": 24.8, "outcome": "no damage: the crystal healed", "farthest_move_of_the_struck_atom_Å": 2.73, "most_kinetic_energy_of_another_atom_eV": 12.1, "fs": 302, "steps": 118, "drift_in_energy_as_percent_of_the_kick": -3.0}, {"kick_eV": 29.7, "outcome": "no damage: the crystal healed", "farthest_move_of_the_struck_atom_Å": 2.98, "most_kinetic_energy_of_another_atom_eV": 14.8, "fs": 354, "steps": 134, "drift_in_energy_as_percent_of_the_kick": -3.0}, {"kick_eV": 32.6, "outcome": "no damage: the crystal healed", "farthest_move_of_the_struck_atom_Å": 3.17, "most_kinetic_energy_of_another_atom_eV": 16.4, "fs": 337, "steps": 132, "drift_in_energy_as_percent_of_the_kick": -3.3}, {"kick_eV": 35.7, "outcome": "damage (empty sites: 1 O; atoms between sites or sharing one: 2 O)", "farthest_move_of_the_struck_atom_Å": 5.05, "most_kinetic_energy_of_another_atom_eV": 18.2, "stored_energy_eV": 6.16, "fs": 759, "steps": 246, "drift_in_energy_as_percent_of_the_kick": -6.0}], "course_of_the_weakest_damaging_kick_in_r²SCAN": {"kick_eV": 35.7, "columns": ["fs", "the struck atom's distance from its site, Å", "its kinetic energy, eV", "the cell's potential energy, eV"], "rows": [[2.71, 0.55, 28.06, 7.44], [3.82, 0.73, 16.27, 18.65], [5.68, 0.87, 0.3, 28.11], [8.64, 0.63, 13.91, 3.43], [12.76, 0.25, 15.83, 2.15], [18.51, 0.76, 12.61, 6.84], [27.52, 1.74, 11.23, 9.2], [41.48, 2.97, 2.84, 19.81], [63.49, 3.76, 1.4, 20.09], [95.24, 4.38, 0.51, 24.61], [140.24, 5.01, 0.11, 23.13], [207.74, 4.92, 0.14, 20.14], [312.73, 4.6, 0.08, 15.34], [470.23, 4.47, 0.07, 13.9], [702.72, 4.76, 0.03, 10.73]], "highest_potential_energy": {"eV": 29.52, "as_percent_of_the_kick": 83, "fs": 5.0, "the_struck_atom's_distance_from_its_site_Å": 0.85}, "most_kinetic_energy_of_another_atom": {"element": "Ga", "eV": 18.18, "fs": 9.5}, "closest_approaches_Å": {"Ga–Ga": 2.92, "Ga–In": 2.23, "Ga–O": 1.07, "Ga–Zn": 2.0, "In–In": 3.06, "In–O": 1.89, "In–Zn": 2.47, "O–O": 1.38, "O–Zn": 1.52, "Zn–Zn": 2.65}, "error_of_the_PAW_files_for_two_free_atoms_that_close_as_percent_of_the_kick": {"Ga–O": -0.7, "Ga–Zn": 0.1, "In–O": 0.1, "O–O": 0.1, "O–Zn": 0.4}}, "what_it_leaves_in_r²SCAN": {"kick_eV": 35.7, "the_struck_atom_ends": "sharing a site of O with an atom of O, 4.7 Å from its start", "empty_sites": [{"element": "O", "from_the_struck_atom's_site_Å": 0.0}], "atoms_out_of_place": 2, "those_atoms": [{"atom": "the struck O (number 6)", "moved_Å": 4.72, "nearest_site": "O", "from_that_site_Å": 0.67, "from_the_nearest_empty_site_or_its_periodic_image_Å": 4.72, "shares_that_site_with_number": 105, "neighbours_Å": [["O", 1.44], ["Ga", 1.84], ["Ga", 2.0]]}, {"atom": "another O (number 105)", "moved_Å": 0.8, "nearest_site": "O", "from_that_site_Å": 0.8, "from_the_nearest_empty_site_or_its_periodic_image_Å": 4.22, "shares_that_site_with_number": 6, "neighbours_Å": [["O", 1.44], ["Zn", 1.94], ["Zn", 1.94]]}], "atoms_that_took_a_like_atom's_site": 0, "stored_energy_eV": 6.16, "stored_as_percent_of_the_kick": 17}, "energies_by_method": {"about": "Single points in VASP, without spin, on the r²SCAN structures from the kick of 35.7 eV, each less the perfect cell's energy in the same method. They show how far the methods agree on the energies behind the threshold, and aren't thresholds themselves.", "potential_energy_of_its_highest_frame": {"r²SCAN": {"eV": 29.51}, "PBEsol": {"eV": 28.73, "percent_over_r²SCAN": -2.7}, "RPBE": {"eV": 29.23, "percent_over_r²SCAN": -1.0}, "HSE06": {"eV": 29.31, "percent_over_r²SCAN": -0.7}, "with_other_settings": {"r²SCAN on four k-points": {"eV": 29.5, "percent_over_r²SCAN": 0.0}}, "the_methods_agree_on_its_sign": true}, "energy_stored_in_the_relaxed_damage": {"r²SCAN": {"eV": 6.16}, "PBEsol": {"eV": 5.44, "percent_over_r²SCAN": -11.7}, "RPBE": {"eV": 5.7, "percent_over_r²SCAN": -7.5}, "HSE06": {"eV": 6.29, "percent_over_r²SCAN": 2.1}, "with_other_settings": {"r²SCAN on four k-points": {"eV": 6.45, "percent_over_r²SCAN": 4.8}}, "the_methods_agree_on_its_sign": true}, "spin": "In r²SCAN, a start from parallel moments on the atoms around the damage finds no lower state with spin."}, "projectiles_from_r²SCAN's_threshold_for_any_damage": {"about": "The least energy with which each could hand a free atom of this element 34.2 eV, in one head-on collision. These aren't a real ion's thresholds: it loses energy on its way in and pushes on several atoms at once, but in a compound can hand on more by way of another element's atom.", "ions_eV": {"H": 153.0, "He": 53.4, "B": 35.5, "F": 34.5, "Ar": 41.9, "As": 59.0, "Xe": 88.3}, "electron_keV": 207.0}, "doubts": ["Some of these results are doubtful; see the notes after them."], "structures": {"about": "Lengths are in Å, positions are Cartesian, and atoms are counted from 0.", "primitive_cell": {"symbols": ["In", "In", "Ga", "Ga", "Zn", "Zn", "O", "O", "O", "O", "O", "O", "O", "O"], "cell": [[5.7629, 0.0, 0.0012], [0.0, 3.3002, 0.0], [-2.0026, 0.0, 8.5986]], "positions": [[1.8802, 1.6501, 4.2999], [4.7616, 0.0, 4.3005], [-0.0501, 1.6501, 7.3654], [3.8104, 1.6501, 1.2344], [2.8194, 0.0, 7.2937], [0.9409, 0.0, 1.3061], [1.958, 1.6501, 0.9223], [1.8024, 1.6501, 7.6775], [3.8109, 1.6501, 3.1772], [-0.0506, 1.6501, 5.4226], [4.7297, 0.0, 1.0303], [-0.9694, 0.0, 7.5695], [0.902, 0.0, 3.2909], [2.8583, 0.0, 5.3089]]}, "struck_atom_of_the_primitive_cell": 6, "supercell_in_primitive_vectors": [[-2, -1, -1], [1, -2, -1], [1, -3, 1]], "struck_atom_of_the_supercell": {"number": 6, "starts_at": [-1.802, -8.25, -7.673]}, "supercell_after_the_kick_of_35.7_eV": {"symbols": ["In", "In", "Ga", "Ga", "Zn", "Zn", "O", "O", "O", "O", "O", "O", "O", "O", "In", "In", "Ga", "Ga", "Zn", "Zn", "O", "O", "O", "O", "O", "O", "O", "O", "In", "In", "Ga", "Ga", "Zn", "Zn", "O", "O", "O", "O", "O", "O", "O", "O", "In", "In", "Ga", "Ga", "Zn", "Zn", "O", "O", "O", "O", "O", "O", "O", "O", "In", "In", "Ga", "Ga", "Zn", "Zn", "O", "O", "O", "O", "O", "O", "O", "O", "In", "In", "Ga", "Ga", "Zn", "Zn", "O", "O", "O", "O", "O", "O", "O", "O", "In", "In", "Ga", "Ga", "Zn", "Zn", "O", "O", "O", "O", "O", "O", "O", "O", "In", "In", "Ga", "Ga", "Zn", "Zn", "O", "O", "O", "O", "O", "O", "O", "O", "In", "In", "Ga", "Ga", "Zn", "Zn", "O", "O", "O", "O", "O", "O", "O", "O", "In", "In", "Ga", "Ga", "Zn", "Zn", "O", "O", "O", "O", "O", "O", "O", "O", "In", "In", "Ga", "Ga", "Zn", "Zn", "O", "O", "O", "O", "O", "O", "O", "O", "In", "In", "Ga", "Ga", "Zn", "Zn", "O", "O", "O", "O", "O", "O", "O", "O", "In", "In", "Ga", "Ga", "Zn", "Zn", "O", "O", "O", "O", "O", "O", "O", "O"], "cell": [[-9.5233, -3.3002, -8.601], [7.7656, -6.6004, -8.5974], [3.7603, -9.9006, 8.5998]], "positions": [[-1.88, -8.25, -4.25], [1.01, -9.9, -4.26], [-3.82, -8.26, -1.2], [-0.13, -8.25, -7.35], [-0.93, -9.91, -1.29], [-2.72, -9.72, -7.3], [-6.28, -8.26, -9.17], [-1.97, -8.28, -0.92], [0.03, -8.27, -5.39], [-3.79, -8.25, -3.14], [0.93, -9.85, -7.58], [-4.74, -9.92, -1.03], [-2.84, -9.88, -5.32], [-0.9, -9.91, -3.27], [-1.89, -4.95, -4.32], [0.99, -6.61, -4.37], [-3.85, -4.95, -1.22], [0.05, -4.96, -7.38], [-1.04, -6.61, -1.31], [-2.72, -6.76, -7.3], [-1.81, -4.99, -7.67], [-2.0, -4.95, -0.93], [0.04, -4.95, -5.44], [-3.82, -4.94, -3.17], [0.93, -6.64, -7.55], [-4.74, -6.6, -1.03], [-2.84, -6.62, -5.32], [-0.89, -6.58, -3.29], [3.89, -14.86, -4.28], [6.76, -16.5, -4.28], [1.99, -14.85, -1.23], [5.81, -14.87, -7.34], [4.79, -16.53, -1.28], [2.94, -16.52, -7.35], [3.95, -14.85, -7.68], [3.83, -14.84, -0.91], [5.8, -14.87, -5.4], [1.96, -14.88, -3.17], [6.74, -16.51, -7.57], [1.15, -16.55, -0.95], [2.94, -16.48, -5.36], [4.84, -16.53, -3.28], [3.88, -11.55, -4.3], [6.76, -13.21, -4.26], [1.95, -11.55, -1.21], [5.79, -11.55, -7.33], [4.84, -13.19, -1.29], [2.94, -13.2, -7.28], [3.94, -11.53, -7.66], [3.81, -11.55, -0.91], [5.81, -11.55, -5.4], [1.96, -11.55, -3.15], [6.68, -13.2, -7.55], [1.05, -13.22, -1.03], [2.91, -13.2, -5.29], [4.85, -13.2, -3.27], [1.87, -11.55, 4.29], [4.75, -13.18, 4.21], [-0.09, -11.55, 7.37], [3.82, -11.54, 1.22], [2.72, -13.19, 7.26], [0.94, -13.24, 1.31], [1.95, -11.56, 0.93], [1.77, -11.52, 7.66], [3.8, -11.52, 3.16], [-0.06, -11.56, 5.42], [4.73, -13.2, 1.06], [-1.0, -13.19, 7.57], [0.89, -13.2, 3.29], [2.86, -13.2, 5.28], [3.88, -8.26, -4.32], [6.75, -9.9, -4.24], [1.95, -8.22, -1.2], [5.8, -8.26, -7.38], [4.82, -9.91, -1.29], [2.9, -9.87, -7.29], [3.94, -8.24, -7.67], [3.82, -8.23, -0.93], [5.8, -8.3, -5.45], [1.95, -8.21, -3.15], [6.71, -9.91, -7.58], [1.05, -9.89, -1.02], [2.89, -9.9, -5.3], [4.85, -9.9, -3.27], [1.88, -8.25, 4.31], [4.76, -9.89, 4.29], [-0.07, -8.26, 7.39], [3.85, -8.2, 1.23], [2.83, -9.9, 7.28], [0.96, -9.89, 1.3], [1.98, -8.23, 0.91], [1.8, -8.25, 7.67], [3.82, -8.23, 3.17], [-0.06, -8.27, 5.45], [4.73, -9.88, 1.02], [-1.01, -9.91, 7.57], [0.9, -9.9, 3.29], [2.87, -9.9, 5.3], [3.92, -4.95, -4.2], [6.77, -6.63, -4.46], [1.61, -4.96, -1.42], [5.81, -4.96, -7.41], [4.98, -6.76, -1.35], [2.91, -6.6, -7.29], [3.94, -4.96, -7.7], [4.3, -4.94, -1.55], [5.79, -4.95, -5.47], [1.9, -4.95, -3.24], [6.73, -6.62, -7.56], [0.92, -6.61, -0.97], [2.92, -6.57, -5.29], [4.95, -6.68, -3.36], [1.87, -4.95, 4.17], [4.78, -6.61, 4.34], [-0.05, -4.94, 7.36], [3.79, -4.95, 1.35], [2.8, -6.6, 7.26], [0.9, -6.6, 1.32], [1.91, -4.95, 1.41], [1.8, -4.95, 7.69], [3.9, -4.95, 3.26], [-0.04, -4.95, 5.43], [4.78, -6.55, 1.01], [-0.96, -6.59, 7.57], [0.85, -6.66, 3.33], [2.85, -6.59, 5.29], [1.88, -1.65, 4.34], [4.78, -3.29, 4.34], [-0.02, -1.63, 7.39], [3.84, -1.7, 1.23], [2.81, -3.31, 7.28], [0.91, -3.3, 1.34], [1.98, -1.69, 0.88], [1.82, -1.65, 7.66], [3.81, -1.67, 3.17], [-0.07, -1.59, 5.45], [4.78, -3.34, 1.0], [-0.96, -3.27, 7.57], [0.85, -3.23, 3.34], [2.85, -3.32, 5.29], [1.9, 1.65, 4.21], [4.75, -0.01, 4.3], [-0.06, 1.65, 7.1], [3.83, 1.63, 1.21], [2.79, 0.03, 7.3], [0.96, -0.03, 1.25], [1.97, 1.63, 0.92], [1.68, 1.65, 7.71], [3.83, 1.65, 3.16], [-0.07, 1.65, 5.26], [4.73, -0.03, 1.01], [-0.87, 0.07, 7.67], [0.94, -0.02, 3.24], [2.84, 0.03, 5.31], [7.65, -11.54, 4.26], [10.53, -13.17, 4.14], [5.71, -11.59, 7.35], [9.58, -11.53, 1.19], [8.75, -13.04, 7.24], [6.71, -13.2, 1.32], [7.71, -11.53, 0.93], [7.58, -11.57, 7.64], [9.58, -11.49, 3.13], [5.71, -11.57, 5.41], [10.48, -13.2, 1.05], [4.68, -13.2, 7.6], [6.69, -13.22, 3.31], [8.71, -13.12, 5.23], [7.66, -8.24, 4.28], [10.53, -9.9, 4.32], [5.72, -8.27, 7.36], [9.59, -8.22, 1.25], [8.59, -9.9, 7.29], [6.71, -9.86, 1.29], [7.73, -8.19, 0.95], [7.57, -8.27, 7.68], [9.6, -8.24, 3.19], [5.73, -8.26, 5.43], [10.5, -9.87, 1.01], [4.8, -9.92, 7.56], [6.66, -9.89, 3.28], [8.62, -9.89, 5.3]]}}, "notes_on_the_results": {"doubts": ["At 32.6 eV the total energy drifted by -1.1 eV, or 3% of the kick.", "At 35.7 eV the total energy drifted by -2.1 eV, or 6% of the kick."]}, "run_times": ["r²SCAN relaxation of the crystal's own cell in VASP (14 atoms): 1,549 s on 16 vCPUs (Intel Xeon).", "r²SCAN relaxation in VASP (182 atoms): 1,929 s on 32 vCPUs (Intel Xeon).", "a leg of a r²SCAN trajectory in VASP, 28 runs (182 atoms): 1,445 to 7,494 s each on 32 vCPUs (AMD EPYC, Intel Xeon).", "r²SCAN relaxation after a trajectory, in VASP (182 atoms): 2,667 s on 32 vCPUs (AMD EPYC).", "single points in VASP (r²SCAN, PBEsol, RPBE), 3 runs (182 atoms): 899 to 1,023 s each on 32 vCPUs (AMD EPYC).", "single point in VASP (r²SCAN), 4 runs (182 atoms): 837 to 4,013 s each on 32 vCPUs (AMD EPYC).", "single points in VASP (r²SCAN, HSE06), 3 runs (182 atoms): 7,607 to 8,723 s each on 32 vCPUs (AMD EPYC, Intel Xeon).", "r²SCAN single point in VASP, with Bader's charges by critic2 (182 atoms): 679 s on 32 vCPUs (Intel Xeon)."]}